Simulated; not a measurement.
{"formula": "Ba2YPd3Sb4", "space_group": "P-4m2", "property": "optical response and colour of a metal", "method": {"name": "r²SCAN+rVV10", "program": "dft", "known_error": "In our tests on 21 metals, its reflectance near 633 nm missed the measured one by 4 percentage points in the median, but by 19 to 28 in copper, TiN and AuAl₂, and in an earlier test by 38 in VN."}, "notes": ["The spectrum is that of independent particles, without local fields or spin–orbit coupling. The free electrons' damping isn't calculated, but taken as 0.1 eV. The transitions between bands are smeared by 0.1 eV, and their lifetimes, which would smooth peaks and dips, are left out.", "A reflectance is a flat surface's at normal incidence, and the colour is that of its mirror reflection in daylight. They and ε are means over polarisations. The film is free-standing and has that mean ε, and the sunlight is AM1.5G. The sphere is far smaller than the wavelength, and a value for a range is a mean over photon energy. The dip is the lowest clear local minimum from 390 to 750 nm, and its place is only rough.", "The lowest plasmon is taken as the first energy at which ε₁ rises through zero with an ε₂ under 2, or under 5 if that zero is sharp. The strongest peak of energy loss can lie far higher. Over 8 eV ε₁ often grazes zero, so the plasmon can be many eV wide, and another zero could have counted. Its energy hasn't been tested against measurement."], "structure": {"cell": {"a": 4.732, "c": 11.725}, "sites": [["Ba", "2g", 0, 0.5, 0.2668], ["Y", "1a", 0, 0, 0], ["Pd", "1b", 0.5, 0.5, 0], ["Pd", "2g", 0, 0.5, 0.6122], ["Sb", "1c", 0.5, 0.5, 0.5], ["Sb", "1d", 0, 0, 0.5], ["Sb", "2g", 0, 0.5, 0.8486]], "relaxed_in": "r²SCAN+rVV10", "starting_structure": "a calculated one from the Alexandria database"}, "values": {"unscreened_plasma_energy_of_free_electrons_eV": 2.75, "least_unscreened_plasma_energy_over_polarisations_eV": 1.19, "polarisation_of_plasmon_and_onset": "across c", "lowest_plasmon_eV": 12.11, "interband_onset_eV": null, "reflectance_percent": {"450 nm": 41, "550 nm": 35, "633 nm": 35, "650 nm": 35}, "permittivity_at_633_nm": {"ε1": 5.8, "ε2": 9.1}, "dip_in_reflectance": {"wavelength_nm": 600, "reflectance_percent": 34}, "interband_ε2": {"0.5 eV": 45, "0.75 eV": 17, "1 eV": 11, "1.25 eV": 9.2, "1.5 eV": 8.3, "2 eV": 9.0, "3 eV": 11, "5 eV": 8.3}, "colour_CIELAB": {"L*": 66, "a*": 0, "b*": -6, "C*": 6}, "sunlight_absorbed_by_an_opaque_piece_percent": 56, "daylight_through_a_10_nm_film_percent": 40, "width_of_hyperbolic_range_eV": 0.0, "absorption_of_a_small_sphere_in_water_um2_per_um3": {"400 to 700 nm": 14, "700 to 1350 nm": 10}, "mean_interband_ε2_from_800_to_2500_nm": 15}, "ground_state": {"method": "r²SCAN+rVV10", "program": "dft", "energy_above_hull_meV_per_atom": 77, "magnetic_order": "none"}, "notes_on_the_results": {"notes": ["The free electrons' plasma energy is 2.75 eV (3.3 across c and 1.2 along c). The plasmon is given for light polarised across c, where the crystal conducts best. That polarisation's ε₁ first rises through zero at 1.49 eV, but with an ε₂ of 7.9 that is too damped to count as a plasmon. The lowest zero that is sharp, or has little loss, is the plasmon at 12.11 eV.", "Up to 8 eV, the mean ε₂ of the transitions between bands has a local peak of 13 at 2.8 eV. For light polarised across c, the ε₂ of the transitions between bands is already over 1 at 0.3 eV, the lowest energy that is looked at, so no onset is given. A clear window, in which it stays under 1 just above the plasmon, is looked for only where the plasmon lies under 5 eV.", "At 633 nm, depending on the polarisation, it reflects 32% across c and 40% along c, a contrast of 7 points by the unrounded values.", "Between 0.5 and 5 eV, a small sphere of it in water absorbs with its most prominent peak at 1.44 eV, where its cross-section for each volume is 13 μm² per μm³ and ε is −0.96 + 8.1i for the polarisation that absorbs most. By 5 eV that cross-section has risen further, to 53. The sphere's plasmon needs ε₁ near −3.5 and a small ε₂.", "From 0.75 eV to 1.48 eV, ε₁ is negative for one polarisation and positive for another, and that is the widest of several such stretches. But to count as hyperbolic it has to be larger in size than ε₂ in both, and no such range is 0.05 eV wide. Within that stretch it comes nearest at 1.08 eV, where ε is −9.2 + 12i across c and 7.8 + 10i along c."]}, "run_times": {"this_property": ["r²SCAN+rVV10 single point with independent-particle optics (10 atoms, 256 k-points, 128-point k-mesh for the optics, 176 bands, k·p interpolation between the k-points): 2.3 min on 4 vCPUs (AMD EPYC)."]}}